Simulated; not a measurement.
{"title": "Selective deposition: binding and first reactions of SiMe(NMe₂)₃ [tris(dimethylamino)(methyl)silane] on bare Mo(110)", "notation": "A star marks what is bound to the surface. Me is methyl and NMe₂ is dimethylamido.", "series": [{"series": "Selective deposition: SiMe(NMe₂)₃ [tris(dimethylamino)(methyl)silane] on each surface", "what_changes": "the surface"}, {"series": "Selective deposition: each inhibitor on bare Mo(110)", "what_changes": "the inhibitor"}], "method": {"slab": "The slab was cut from the bulk crystal, with 4 atomic layers. The lowest 2 are held at the bulk's places. For this record DFT relaxed all but the 32 held atoms of the slab's 64 (Mo₆₄), in a periodic cell of 10.89 by 10.89 Å at 109° (1.12 nm²) that is 27.5 Å high.", "dft": "Plane-wave PAW DFT, with a cutoff of 510 eV (around which the plane waves fade out), a 3×3 mesh of k-points centred on Γ, Gaussian smearing of 0.2 eV and a dipole correction. Each gas is one molecule in a box, at the same cutoff. Structures were converged on r²SCAN+rVV10's own forces, to 0.03 eV/Å unless a doubt says otherwise, by our optimiser, in which a learned potential only chooses the next point. Each energy is then a single point with a search for lower electronic states, magnetic ones included. The values in optB88-vdW, rev-vdW-DF2 and RPBE are such single points on r²SCAN+rVV10's structures, and not those methods' own minima or saddles. RPBE has no dispersion term, so can put a state that dispersion binds, as it does a large adsorbed molecule, far too high.", "search_for_poses": "Poses of the whole molecule were proposed by the learned potential PET-MAD-S 1.6.0 and another learned potential, from 240 starts and by brief heating. DFT relaxed 6 of the lowest. The bound state is the lowest that stayed whole, of those and of the reactions' own starts, and a lower one may exist.", "search_for_reactions": "The sorts of reaction were chosen by rule, from the molecule's groups and the face's sites. Each was searched with the potential PET-MAD (PET-MAD-S 1.6, learned from r²SCAN without spin), with D3(BJ) added, from many docked starts at a few sites of each kind and from the lowest poses, by climbing from half-made bonds and by driving them. DFT followed the likeliest paths of the likeliest sorts, going by their tops and by how firmly their products are held. A product is its own path's, and a lower one may lie at another site. A saddle has a negative curvature in DFT, and was followed down on both sides. No barrier was searched for between the gas, the bound state and a path's own start. A lower path, or another reaction altogether, may exist.", "warnings": "The optimiser's points go through the program's interface for dynamics, which can warn of a trajectory's energy whenever the search jumps to an unrelated structure. A real change of electronic state at a given structure shows against its single point, and is then listed as a doubt.", "states": "All of these are r²SCAN+rVV10's, unless a key names another method. An atom's number is its place in the cell, and a bonded neighbour is any atom within about 1.3 times the sum of the covalent radii, which at a saddle can be a mere contact. Energies count from the surface before the step, with any arriving gas far away. An imaginary wavenumber is from DFT's curvature along a direction that the optimiser's model gave, so its size is a lower limit. Where a molecule has no bound empty level, its LUMO is a state of its box. A d band's centre is taken from 10 eV below the Fermi level to 5 eV above. The dipole is the whole cell's, and is positive where its positive end is on top. Lists of vibrations hold the other atoms still, and so can give a smaller imaginary one. Positions are those of the molecule and the atoms that hold it, with the vacuum along +z."}, "known_errors": ["This method's transition states missed our check against measurements: r²SCAN+rVV10 put 18 of 19, mostly of small molecules on silicon and metals, lower against the gas than experiments do, and was off by 0.38 eV on average (76% of their mean size, or 3.7 decades in a rate at 250 °C), and rev-vdW-DF2 by 0.30 eV (59%). A second check judged r²SCAN+rVV10's mean errors by pass marks that we fixed beforehand. Its measurements are mostly of small molecules, and its desorptions mostly of weakly bound ones, near 200 K. The 55 free-energy barriers to desorption from metals were 22% off, mostly too high, which passes, but is no better than guessing one value for all (rev-vdW-DF2 was 30% off, mostly too low, and misses). Without Au and Ag r²SCAN+rVV10's error is 32%, which would miss. The 31 on bare oxides and graphite were 18% off, which passes (rev-vdW-DF2 was 29% off, and misses). The 20 prefactors of desorption were 1.5 decades off, mostly too high, which only just passes, but is no better than guessing one value for all. The 16 free-energy barriers to a first reaction on metals were 26% off, mostly too low, which misses (rev-vdW-DF2 was 26% off, mostly too low, and misses). The 14 free-energy barriers to a layer's decomposition on metals were 51% off, mostly too high, which misses, and is no better than guessing one value for all (rev-vdW-DF2 was 50% off, and misses). The worst was four times too high, in a perfect layer that left its fragments no free site, and 3 more layers gave no value. The 10 chances that a precursor reacts at a collision were 4.2 decades off, too high in 8, which misses, and is no better than guessing one value for all (rev-vdW-DF2 was 4.0 decades off, too high in 8, and misses). About half of those references are our estimates from the dose that saturates a face, whereas the calculation is for its best site. The 12 chances that H₂ or CH₄ reacts at a collision with a metal were 1.6 decades off, too high in 12, which passes (rev-vdW-DF2 was 1.0 decades off, too high in 10, and passes). The 43 full layers' densities were 27% off, which misses. On metals the outcome was right for 42 of 43 molecules that react on heating, and 18 of 27 that leave whole, which misses. Another 5 of its slowest cases hadn't ended. No rate was checked for a precursor of Mo, Ru or Hf, on a native oxide, or for any precursor on a layer.", "In r²SCAN+rVV10, 39 bound states moved by 0.02 eV on average (1% of the binding), and by 0.2 eV at most. The tops of 34 fastest reactions moved by 0.11 eV (11% of the barrier): four were lower by 0.1 to 0.5 eV, and three were higher, the worst by 0.8 and 1.2 eV. Once a slower reaction's top fell by 0.5 eV, which made it the fastest. Both searches share their potentials and their rules for sites, so they can miss the same path.", "Outside the rates, energies are electronic ones, extrapolated to no smearing, with no zero-point, thermal or entropy terms and no spin–orbit coupling. They hold for this slab and coverage, and the slab's size wasn't varied for this case.", "The face is one ideal slab, without steps, defects or impurities other than any that its description names, and it carries one such molecule in each cell.", "These are calculated steps on ideal slabs, and no forecast of whether or where a film grows, even where the methods agree. A rule that we built on such steps called 22 of 50 published cases of selective deposition rightly (44%), where always saying “no selectivity” gets 25."], "binding": {"value": {"quantity": "adsorption energy, which is negative where it binds. With its sign turned it's the barrier to desorption, if none lies in the way of adsorption", "eV": {"r²SCAN+rVV10": -1.74, "optB88-vdW": -1.46, "rev-vdW-DF2": -1.45, "RPBE": 1.27}, "agreement": "The slab's 3 methods with dispersion agree on the sign, and span 0.29 eV, or 17% of r²SCAN+rVV10's value. RPBE, without dispersion, has the opposite sign to r²SCAN+rVV10."}, "relaxed_poses_above_the_lowest_in_r²SCAN+rVV10_eV": "0.00, 0.08, 0.08, 0.12, 0.44, 0.56. These are the relaxations' own energies, before any search for a lower magnetic state.", "held_by": "3 bonds between its N and the face's Mo", "shortest_distances_Å": {"its N to the face's Mo": 2.36}, "its_most_stretched_bond": "Si–N, by 6%", "states": {"the surface alone": {"bonded_neighbours_Å": {"Mo57": "10 Mo at 2.65 to 3.14", "Mo61": "10 Mo at 2.65 to 3.15"}, "bader_charges_e": {"Mo57": -0.07, "Mo61": -0.07}, "work_function_eV": 4.74, "d_band_centres_from_the_fermi_level_eV": {"Mo57": -0.34, "Mo61": -0.34}, "dipole_e_Å": 0.08}, "the free molecule": {"bonded_neighbours_Å": {"Si65": "N80 1.72, N89 1.72, N71 1.72, C66 1.87", "N80": "C81 1.45, C79 1.45, Si65 1.72", "N89": "C90 1.45, C88 1.45, Si65 1.72"}, "bader_charges_e": {"Si65": 3.15, "N80": -1.53, "N89": -1.53}, "homo_lumo_gap_eV": {"r²SCAN+rVV10": 4.65}}, "the bound molecule": {"bonded_neighbours_Å": {"Mo57": "N80 2.36, 10 Mo at 2.71 to 3.18", "Mo61": "N89 2.37, 10 Mo at 2.72 to 3.16", "Si65": "N80 1.81, N89 1.82, N71 1.82, C66 1.89", "N80": "C81 1.48, C79 1.49, Si65 1.81, Mo57 2.36", "N89": "C90 1.48, C88 1.49, Si65 1.82, Mo61 2.37"}, "bader_charges_e": {"Mo57": 0.13, "Mo61": 0.17, "Si65": 2.99, "N80": -1.49, "N89": -1.48, "sum over the atoms from the gas": -0.26}, "work_function_eV": 2.77, "dipole_e_Å": 1.28}}, "vibrations": {"method": "r²SCAN+rVV10, harmonic, with imaginary wavenumbers written as negative", "moving_atoms": "C7H21N3Si", "zero_point_energy_less_the_reactants_eV": 0.06, "wavenumbers_per_cm": [3194, 3187, 3163, 3100, 3098, 3076, 3053, 3051, 3031, 3026, 3022, 3019, 2997, 2996, 2981, 2967, 2963, 2960, 2931, 2924, 2880, 1516, 1499, 1493, 1485, 1478, 1476, 1472, 1466, 1457, 1453, 1451, 1445, 1443, 1435, 1431, 1426, 1423, 1399, 1391, 1384, 1275, 1206, 1205, 1203, 1159, 1155, 1150, 1104, 1102, 1094, 1089, 1082, 1072, 1006, 1004, 995, 900, 890, 888, 779, 775, 670, 661, 658, 607, 522, 503, 500, 447, 433, 416, 388, 384, 299, 293, 284, 276, 270, 265, 260, 245, 223, 205, 203, 200, 181, 176, 171, 152, 127, 118, 77, 71, 64, 32]}, "positions_Å": "Mo57 5.44 15.40 12.69; Mo60 6.34 12.84 12.75; Mo61 8.18 15.41 12.72; Si65 6.63 14.63 15.46; C66 6.59 14.66 17.35; H67 7.33 13.98 17.79; H68 5.62 14.37 17.74; H69 6.81 15.66 17.75; C70 7.93 12.21 15.48; N71 6.64 12.84 15.11; C72 5.63 12.05 15.86; H73 8.16 12.35 16.55; H74 7.86 11.14 15.27; H75 8.76 12.59 14.89; H76 5.82 12.10 16.94; H77 5.72 11.01 15.54; H78 4.62 12.36 15.65; C79 4.90 16.83 15.63; N80 5.09 15.49 15.02; C81 3.86 14.76 15.40; H82 3.92 17.20 15.30; H83 4.90 16.78 16.72; H84 5.64 17.55 15.29; H85 3.76 14.67 16.50; H86 2.99 15.34 15.05; H87 3.81 13.78 14.94; C88 9.37 15.08 15.78; N89 8.14 15.56 15.08; C90 8.07 16.99 15.46; H91 10.21 15.70 15.44; H92 9.61 14.06 15.53; H93 9.27 15.20 16.87; H94 9.04 17.45 15.28; H95 7.33 17.54 14.86; H96 7.81 17.13 16.52"}, "reactions": [{"sort": "scission of its Si–NMe₂ bond", "equation": "SiMe(NMe₂)₃ → SiMe(NMe₂)₂* + NMe₂*", "reacting_bonds": {"where_the_path's_search_began": "over one Mo atom", "bonds_to_break": ["Si65–N80"], "pairs_that_the_search_drew_together": ["Si65–Mo57", "N80–Mo57"]}, "outcome": "Two saddles were found on the path. The product has a lower form, which a learned potential found and DFT relaxed, and the way to it wasn't calculated. The reaction energy is that form's.", "doubts": ["Some of these results are doubtful; see the notes after them."], "values": [{"quantity": "barrier, from the bound molecule to the highest saddle", "eV": {"r²SCAN+rVV10": 0.05, "optB88-vdW": 0.08, "rev-vdW-DF2": 0.02, "RPBE": 0.07}, "agreement": "The slab's 3 methods with dispersion span 0.06 eV, about a value near zero."}, {"quantity": "energy of the highest saddle, from the reactants apart", "eV": {"r²SCAN+rVV10": -1.69, "optB88-vdW": -1.38, "rev-vdW-DF2": -1.43, "RPBE": 1.34}, "agreement": "The slab's 3 methods with dispersion agree on the sign, and span 0.31 eV, or 18% of r²SCAN+rVV10's value. RPBE, without dispersion, has the opposite sign to r²SCAN+rVV10."}, {"quantity": "largest rise to a saddle on the path itself, between the two states that give it in r²SCAN+rVV10", "definition": "The energy of saddle 2 less that of intermediate 1. It's the path's largest rise from a minimum to a later saddle.", "eV": {"r²SCAN+rVV10": 0.34, "optB88-vdW": 0.43, "rev-vdW-DF2": 0.38, "RPBE": 0.41}, "agreement": "The slab's 3 methods with dispersion span 0.09 eV, or 26% of r²SCAN+rVV10's value."}, {"quantity": "reaction energy with all the products on the surface, from the reactants apart", "eV": {"r²SCAN+rVV10": -3.5, "optB88-vdW": -3.16, "rev-vdW-DF2": -3.18, "RPBE": -0.51}, "agreement": "The slab's 3 methods with dispersion agree on the sign, and span 0.34 eV, or 10% of r²SCAN+rVV10's value. RPBE, without dispersion, has the same sign as r²SCAN+rVV10."}], "notes": ["Where two minima follow each other on the path, the saddle between them wasn't located. They can differ in conformation or in bonding."], "states": [{"state": "the path's start", "is": "a minimum", "energy_eV": -1.74, "lengths_Å": {"Si65–N80": 1.82, "Si65–Mo57": 3.09, "N80–Mo57": 2.35}, "bonded_neighbours_Å": {"Mo57": "N80 2.35, 10 Mo at 2.71 to 3.19", "Si65": "N80 1.82, N71 1.82, N89 1.82, C66 1.90", "N80": "C81 1.48, C79 1.49, Si65 1.82, Mo57 2.35"}, "bader_charges_e": {"Mo57": 0.13, "Si65": 2.98, "N80": -1.49, "sum over the atoms from the gas": -0.27}, "work_function_eV": 2.79, "dipole_e_Å": 1.27, "other_bonds_since_the_reactants": "Mo60–N71 and Mo61–N89 formed"}, {"state": "saddle 1", "is": "a saddle", "energy_eV": -1.69, "lengths_Å": {"Si65–N80": 2.02, "Si65–Mo57": 2.71, "N80–Mo57": 2.24}, "imaginary_wavenumber_per_cm": 48, "bonded_neighbours_Å": {"Mo57": "N80 2.24, 10 Mo at 2.64 to 3.22, Si65 2.71", "Si65": "N89 1.87, N71 1.92, N80 2.02, C66 1.91, Mo57 2.71", "N80": "C79 1.46, C81 1.46, Si65 2.02, Mo57 2.24"}, "bader_charges_e": {"Mo57": 0.21, "Si65": 2.35, "N80": -1.35, "sum over the atoms from the gas": -0.72}, "work_function_eV": 3.12, "dipole_e_Å": 1.06, "other_bonds_since_the_reactants": "Mo60–N71 and Mo61–N89 formed"}, {"state": "intermediate 1", "is": "a minimum", "energy_eV": -2.78, "lengths_Å": {"Si65–N80": 3.24, "Si65–Mo57": 2.59, "N80–Mo57": 2.33}, "bonded_neighbours_Å": {"Mo57": "N80 2.33, Si65 2.59, 10 Mo at 2.64 to 3.29", "Si65": "N71 1.85, N89 1.86, C66 1.91, Mo57 2.59, Mo60 2.78", "N80": "C79 1.46, C81 1.47, Mo53 2.14, Mo57 2.33"}, "bader_charges_e": {"Mo57": 0.31, "Si65": 1.84, "N80": -1.15, "sum over the atoms from the gas": -1.07}, "work_function_eV": 3.12, "dipole_e_Å": 1.05, "other_bonds_since_the_reactants": "Mo53–N80, Mo58–H82, Mo60–Si65, Mo60–N71 and Mo61–N89 formed"}, {"state": "intermediate 2", "is": "a minimum", "energy_eV": -2.78, "lengths_Å": {"Si65–N80": 3.24, "Si65–Mo57": 2.59, "N80–Mo57": 2.33}, "other_bonds_since_the_reactants": "Mo53–N80, Mo58–H82, Mo60–Si65, Mo60–N71 and Mo61–N89 formed"}, {"state": "saddle 2", "is": "a saddle", "energy_eV": -2.44, "lengths_Å": {"Si65–N80": 3.26, "Si65–Mo57": 2.57, "N80–Mo57": 2.24}, "imaginary_wavenumber_per_cm": 76, "bonded_neighbours_Å": {"Mo57": "N80 2.24, Si65 2.57, 10 Mo at 2.66 to 3.30", "Si65": "N71 1.85, N89 1.85, C66 1.92, Mo57 2.57, Mo61 2.79", "N80": "C79 1.47, C81 1.47, Mo57 2.24, Mo53 2.37, Mo58 2.41"}, "bader_charges_e": {"Mo57": 0.3, "Si65": 1.84, "N80": -1.2, "sum over the atoms from the gas": -1.1}, "work_function_eV": 2.99, "dipole_e_Å": 1.14, "other_bonds_since_the_reactants": "Mo53–N80, Mo53–C81, Mo53–H86, Mo58–C79, Mo58–N80, Mo58–H82, Mo60–N71, Mo61–Si65 and 1 more formed"}, {"state": "intermediate 3", "is": "a minimum", "energy_eV": -2.78, "lengths_Å": {"Si65–N80": 3.24, "Si65–Mo57": 2.59, "N80–Mo57": 2.33}, "other_bonds_since_the_reactants": "Mo53–H86, Mo58–N80, Mo60–N71, Mo61–Si65 and Mo61–N89 formed"}, {"state": "the path's end", "is": "a minimum", "energy_eV": -2.78, "lengths_Å": {"Si65–N80": 3.24, "Si65–Mo57": 2.59, "N80–Mo57": 2.33}, "bonded_neighbours_Å": {"Mo57": "N80 2.33, Si65 2.59, 10 Mo at 2.64 to 3.29", "Si65": "N89 1.85, N71 1.86, C66 1.91, Mo57 2.59, Mo61 2.78", "N80": "C81 1.46, C79 1.47, Mo58 2.13, Mo57 2.33"}, "bader_charges_e": {"Mo57": 0.31, "Si65": 1.84, "N80": -1.15, "sum over the atoms from the gas": -1.07}, "work_function_eV": 3.12, "dipole_e_Å": 1.05, "other_bonds_since_the_reactants": "Mo53–H86, Mo58–N80, Mo60–N71, Mo61–Si65 and Mo61–N89 formed"}, {"state": "the settled product", "bonded_neighbours_Å": {"Mo57": "Si65 2.52, 10 Mo at 2.64 to 3.18", "Si65": "N71 1.84, N89 1.85, C66 1.90, Mo57 2.52", "N80": "C79 1.47, C81 1.47, Mo58 2.20, Mo59 2.24"}, "bader_charges_e": {"Mo57": -0.02, "Si65": 1.88, "N80": -1.17}, "work_function_eV": 3.15, "dipole_e_Å": 1.04}], "vibrations_at_its_top": {"method": "r²SCAN+rVV10, harmonic, with imaginary wavenumbers written as negative", "moving_atoms": "C7H21N3Si", "zero_point_energy_less_the_reactants_eV": -0.02, "wavenumbers_per_cm": [3178, 3114, 3112, 3090, 3087, 3061, 3034, 3025, 3019, 3013, 3011, 3011, 2989, 2965, 2963, 2962, 2957, 2952, 2921, 2749, 2725, 1506, 1495, 1486, 1486, 1480, 1475, 1471, 1459, 1453, 1451, 1447, 1442, 1435, 1433, 1425, 1423, 1410, 1401, 1397, 1378, 1262, 1208, 1207, 1198, 1156, 1151, 1124, 1109, 1102, 1099, 1091, 1090, 1073, 1024, 1021, 1013, 901, 897, 890, 793, 769, 641, 588, 536, 511, 502, 472, 442, 415, 411, 388, 373, 360, 339, 298, 290, 275, 263, 259, 242, 230, 226, 219, 209, 199, 193, 188, 174, 146, 123, 102, 73, 66, 32, -59]}, "positions_Å": {"saddle 1": "Mo57 -1.81 5.09 12.73; Mo60 -0.93 2.60 12.78; Mo61 0.93 5.16 12.73; Si65 -0.74 4.32 15.10; C66 -0.99 4.34 16.99; H67 -0.20 3.80 17.51; H68 -1.94 3.90 17.30; H69 -0.99 5.37 17.37; C70 0.63 1.73 15.51; N71 -0.58 2.40 15.01; C72 -1.69 1.72 15.71; H73 0.80 1.94 16.58; H74 0.52 0.65 15.38; H75 1.52 2.02 14.95; H76 -1.55 1.75 16.80; H77 -1.73 0.68 15.38; H78 -2.65 2.17 15.46; C79 -2.43 6.93 15.28; N80 -2.34 5.53 14.86; C81 -3.56 4.90 15.37; H82 -3.40 7.35 14.91; H83 -2.44 7.04 16.37; H84 -1.63 7.54 14.87; H85 -3.68 5.08 16.45; H86 -4.45 5.36 14.89; H87 -3.58 3.83 15.18; C88 2.05 4.62 15.74; N89 0.90 5.22 15.03; C90 0.84 6.60 15.54; H91 2.93 5.24 15.54; H92 2.28 3.63 15.38; H93 1.88 4.60 16.82; H94 1.81 7.07 15.40; H95 0.11 7.20 14.99; H96 0.58 6.63 16.61", "the settled product": "Mo57 -1.82 5.19 12.58; Mo58 -2.69 7.74 12.68; Mo59 -0.04 -0.05 12.69; Mo60 -0.89 2.52 12.73; Mo61 0.92 5.14 12.73; Si65 -0.89 4.53 14.83; C66 -1.74 5.20 16.38; H67 -1.32 4.78 17.30; H68 -2.81 4.97 16.35; H69 -1.66 6.29 16.44; C70 -0.18 1.89 15.84; N71 -1.09 2.71 15.03; C72 -2.46 2.39 15.51; H73 -0.15 2.24 16.88; H74 -0.55 0.86 15.83; H75 0.82 1.88 15.42; H76 -2.55 2.57 16.59; H77 -2.68 1.35 15.30; H78 -3.20 3.03 15.01; C79 -2.07 9.26 15.35; N80 -3.18 8.93 14.46; C81 -4.24 8.39 15.32; H82 -2.40 9.91 16.17; H83 -1.64 8.35 15.81; H84 -1.25 9.77 14.84; H85 -4.54 9.11 16.09; H86 -5.17 8.17 14.76; H87 -3.92 7.46 15.81; C88 1.91 4.28 15.70; N89 0.87 5.08 15.04; C90 0.93 6.42 15.65; H91 2.86 4.81 15.62; H92 2.05 3.32 15.20; H93 1.68 4.12 16.76; H94 1.91 6.86 15.44; H95 0.16 7.07 15.22; H96 0.78 6.36 16.73"}, "notes_on_the_results": {"doubts": ["At saddle 2 none of the step's own bonds is clearly forming or breaking: each is either well beyond a bond's length or little changed by the unstable mode, in which H84 moves most. So it's either a very loose saddle or that of another motion on the way, such as a group's turning. Values that rest on it are this path's, and a better path may lie lower."]}}, {"sort": "scission of one of its C–H bonds", "equation": "SiMe(NMe₂)₃ → C₇H₂₀N₃Si* + H*, by C–H scission", "reacting_bonds": {"where_the_path's_search_began": "at a C bonded to three H and one Si, over one Mo atom", "bonds_to_break": ["C66–H69"], "pairs_that_the_search_drew_together": ["H69–Mo50", "C66–Mo50"]}, "outcome": "One saddle was found on the path. The product has a lower form, which a learned potential found and DFT relaxed, and the way to it wasn't calculated. The reaction energy is that form's.", "values": [{"quantity": "barrier, from the bound molecule to the highest saddle", "eV": {"r²SCAN+rVV10": 0.42, "optB88-vdW": 0.43, "rev-vdW-DF2": 0.39, "RPBE": 0.09}, "agreement": "The slab's 3 methods with dispersion span 0.04 eV, or 10% of r²SCAN+rVV10's value."}, {"quantity": "energy of the highest saddle, from the reactants apart", "eV": {"r²SCAN+rVV10": -1.32, "optB88-vdW": -1.03, "rev-vdW-DF2": -1.06, "RPBE": 1.36}, "agreement": "The slab's 3 methods with dispersion agree on the sign, and span 0.29 eV, or 22% of r²SCAN+rVV10's value. RPBE, without dispersion, has the opposite sign to r²SCAN+rVV10."}, {"quantity": "reaction energy with all the products on the surface, from the reactants apart", "eV": {"r²SCAN+rVV10": -2.69, "optB88-vdW": -2.3, "rev-vdW-DF2": -2.33, "RPBE": 0.16}, "agreement": "The slab's 3 methods with dispersion agree on the sign, and span 0.39 eV, or 14% of r²SCAN+rVV10's value. RPBE, without dispersion, has the opposite sign to r²SCAN+rVV10."}], "states": [{"state": "the saddle", "is": "a saddle", "energy_eV": -1.32, "lengths_Å": {"C66–H69": 1.4, "H69–Mo50": 1.82, "C66–Mo50": 2.45}, "imaginary_wavenumber_per_cm": 997, "bonded_neighbours_Å": {"Mo50": "H69 1.82, C66 2.45, 10 Mo at 2.70 to 3.17", "C66": "H68 1.09, H67 1.10, H69 1.40, Si65 1.85, Mo50 2.45", "H69": "C66 1.40, Mo50 1.82"}, "bader_charges_e": {"Mo50": 0.18, "C66": -1.02, "H69": -0.1, "sum over the atoms from the gas": -0.46}, "work_function_eV": 2.91, "dipole_e_Å": 1.19, "other_bonds_since_the_reactants": "Mo54–N80 and Mo55–N89 formed"}, {"state": "the settled product", "bonded_neighbours_Å": {"Mo50": "C66 2.28, 10 Mo at 2.63 to 3.18", "C66": "H68 1.10, H67 1.13, Si65 1.84, Mo50 2.28, Mo51 2.51", "H69": "Mo61 1.93, Mo57 2.04, Mo62 2.04"}, "bader_charges_e": {"Mo50": 0.23, "C66": -1.24, "H69": -0.52}, "work_function_eV": 2.97, "dipole_e_Å": 1.15}]}], "rates": {"about": "Rates are by transition-state theory, from each named method's energies on r²SCAN+rVV10's structures, with a value for each temperature. The spread is the range of the methods' logarithms. rev-vdW-DF2 and optB88-vdW are close kin, so their agreement shows little. Gases are ideal, with their translation, rigid rotation, symmetry number and spin. Calculated vibrations are r²SCAN+rVV10's harmonic ones, of the whole molecule and of the surface's light atoms that it engages. A small imaginary one counts as real, and any under 50 cm⁻¹ is raised to that. Estimated vibrations come from a rule of ours, which turns a gas's rigid motions into soft vibrations and is fitted to calculated ones, so their prefactors are only typical ones. On 919 calculated states, most of them outside that fit, it misses the free energy's thermal part by 12% on average (about 13-fold in a rate at 280 °C), and by far more with bulky ligands, so it's shifted to match a like calculated state where there is one. Every site is taken to cover 0.2 nm², to match the calculated one, to ignore its neighbours and to trap each molecule that strikes it while it's empty. Desorption follows from that by detailed balance. “At once” marks a constant over kT/h, about 10¹³ s⁻¹, where this theory fails and no spread is given. A reaction's rate is how fast an unreacted site is converted for good, if that were its only reaction. A product can fall back until its by-product leaves, or until a further step uses it up, which is assumed to take a second. Only the time that a site spends unreacted is counted, so a rate can exceed that step's. An H atom that splits off an arriving molecule on a metal is assumed not to return. The rate includes the wait for a molecule, so it can't exceed the collisions, and methods that all reach that limit may still differ on the barrier. Tunnelling, other conformers and a weakly bound molecule's free gliding are left out, so the spread isn't the whole error. These are single steps on an ideal face, and not rates of growth.", "celsius": [150, 250, 350, 450], "gas_pressure_Pa": 10, "log10_collisions_with_a_site_per_second": [4.3, 4.2, 4.2, 4.2], "the_whole_molecule": {"vibrations": "calculated", "entropy_of_adsorption_J_per_mol_K_at_250_C_and_1_bar": -262, "desorption": {"log10_prefactor_per_second_at_250_C": 21.7, "arrhenius_activation_energy_eV_at_250_C": {"r²SCAN+rVV10": 1.68, "rev-vdW-DF2": 1.39, "optB88-vdW": 1.39}, "log10_rate_constant_per_second": {"r²SCAN+rVV10": [1.7, 5.5, 8.1, 10.0], "rev-vdW-DF2": [5.2, 8.3, 10.5, 12.0], "optB88-vdW": [5.1, 8.3, 10.4, 11.9], "spread": [3.5, 2.8, 2.4, 2.0]}}, "log10_share_of_sites_taken_if_it_did_not_react": {"r²SCAN+rVV10": [0.0, -1.3, -3.9, -5.8], "rev-vdW-DF2": [-0.9, -4.1, -6.3, -7.8], "optB88-vdW": [-0.8, -4.0, -6.2, -7.8], "spread": [0.9, 2.8, 2.4, 2.0]}}, "reactions": [{"equation": "SiMe(NMe₂)₃ → SiMe(NMe₂)₂* + NMe₂*", "vibrations": "calculated", "over_its_transition_state_from_the_bound_molecule": {"log10_prefactor_per_second_at_250_C": 12.7, "arrhenius_activation_energy_eV_at_250_C": {"optB88-vdW": 0.03}, "log10_rate_constant_per_second": {"r²SCAN+rVV10": [12.8, 12.8, 12.8, 12.8], "rev-vdW-DF2": ["at once", "at once", 13.0, 13.0], "optB88-vdW": [12.4, 12.5, 12.5, 12.5], "spread": [null, null, 0.5, 0.5]}}, "log10_reverse_rate_constant_per_second": {"r²SCAN+rVV10": [-8.9, -4.8, -2.0, 0.0], "rev-vdW-DF2": [-8.2, -4.2, -1.6, 0.4], "optB88-vdW": [-8.7, -4.6, -1.9, 0.1], "spread": [0.7, 0.6, 0.4, 0.4]}, "log10_chance_that_a_colliding_molecule_reacts_before_it_leaves": {"r²SCAN+rVV10": [0.0, 0.0, 0.0, 0.0], "rev-vdW-DF2": [0.0, 0.0, 0.0, -0.1], "optB88-vdW": [0.0, 0.0, 0.0, -0.2], "spread": [0.0, 0.0, 0.0, 0.2]}, "log10_rate_per_site_per_second_if_it_were_the_only_reaction": {"r²SCAN+rVV10": [4.3, 4.2, 4.2, 4.2], "rev-vdW-DF2": [4.3, 4.2, 4.2, 4.0], "optB88-vdW": [4.3, 4.2, 4.2, 4.0], "spread": [0.0, 0.0, 0.0, 0.2]}}, {"equation": "SiMe(NMe₂)₃ → C₇H₂₀N₃Si* + H*, by C–H scission", "note": "By r²SCAN+rVV10 at 450 °C its H could return within a second, so its rate holds only if that H is carried off.", "vibrations": "calculated and estimated", "over_its_transition_state_from_the_bound_molecule": {"log10_prefactor_per_second_at_250_C": 12.7, "log10_rate_constant_per_second": {"r²SCAN+rVV10": [9.0, 9.7, 10.2, 10.6], "rev-vdW-DF2": [9.4, 10.0, 10.4, 10.8], "optB88-vdW": [9.0, 9.7, 10.2, 10.5], "spread": [0.4, 0.3, 0.2, 0.3]}}, "log10_rate_per_site_per_second_if_it_were_the_only_reaction": {"r²SCAN+rVV10": [4.3, 4.2, 4.2, 4.1], "rev-vdW-DF2": [4.3, 4.2, 3.9, 2.9], "optB88-vdW": [4.3, 4.2, 3.8, 2.8], "spread": [0.0, 0.0, 0.4, 1.3]}}]}, "run_times": ["placing of the adsorbate's starts, by geometry alone: 6 s on 4 vCPUs (AMD EPYC).", "relaxations with a learned potential, and not DFT, 2 runs (96 atoms): 1 to 63 s each on one shared H100.", "anneals by molecular dynamics, and relaxations with a learned potential, and not DFT, 3 runs (96 atoms): 32 to 73 s each on one shared H100.", "search for poses with the learned potential PET-MAD-S 1.6.0 and D3 (96 atoms): 1,397 s on 16 vCPUs (AMD EPYC).", "r²SCAN+rVV10 relaxation, with the learned potential PET-MAD choosing the steps, 9 runs (64 to 96 atoms): 118 to 1,312 s each on 16 vCPUs (AMD EPYC, Intel Xeon).", "r²SCAN+rVV10 single point, with a search for lower electronic states, 14 runs (64 to 96 atoms): 643 to 2,570 s each on 16 vCPUs (AMD EPYC, Intel Xeon).", "r²SCAN+rVV10 relaxation of a molecule in the DFT code, with the learned potential PET-MAD choosing the steps (32 atoms): 34 s on 16 vCPUs (AMD EPYC).", "r²SCAN+rVV10 single point of a molecule in the DFT code, with a search for lower electronic states (32 atoms): 33 s on 16 vCPUs (AMD EPYC).", "search for the step's paths with the learned potential PET-MAD and D3(BJ), 2 runs (96 atoms): 2,325 to 3,491 s each on 16 vCPUs (AMD EPYC).", "r²SCAN+rVV10 search for saddles and their ends in the DFT code, with the learned potential PET-MAD choosing the steps, 2 runs (96 atoms): 2,433 to 5,600 s each on 32 vCPUs (AMD EPYC).", "rev-vdW-DF2 single point, with a search for lower electronic states, 4 runs (64 to 96 atoms): 342 to 992 s each on 16 vCPUs (AMD EPYC, Intel Xeon).", "optB88-vdW single point, with a search for lower electronic states, 4 runs (64 to 96 atoms): 237 to 482 s each on 16 vCPUs (AMD EPYC, Intel Xeon).", "RPBE single point, with a search for lower electronic states, 4 runs (64 to 96 atoms): 231 to 1,527 s each on 16 vCPUs (AMD EPYC, Intel Xeon).", "rev-vdW-DF2 single point of a molecule in the DFT code, with a search for lower electronic states (32 atoms): 28 s on 16 vCPUs (Intel Xeon).", "optB88-vdW single point of a molecule in the DFT code, with a search for lower electronic states (32 atoms): 20 s on 16 vCPUs (AMD EPYC).", "RPBE single point of a molecule in the DFT code, with a search for lower electronic states (32 atoms): 12 s on 16 vCPUs (AMD EPYC).", "rev-vdW-DF2 single points on 5 structures in the DFT code, with a search for lower electronic states (96 atoms): 3,678 s on 16 vCPUs (Intel Xeon).", "optB88-vdW single points on 5 structures in the DFT code, with a search for lower electronic states (96 atoms): 2,086 s on 16 vCPUs (AMD EPYC).", "RPBE single points on 5 structures in the DFT code, with a search for lower electronic states (96 atoms): 3,008 s on 16 vCPUs (Intel Xeon).", "rev-vdW-DF2 single points on 3 structures in the DFT code, with a search for lower electronic states (96 atoms): 1,974 s on 16 vCPUs (Intel Xeon).", "optB88-vdW single points on 3 structures in the DFT code, with a search for lower electronic states (96 atoms): 1,188 s on 16 vCPUs (AMD EPYC).", "RPBE single points on 3 structures in the DFT code, with a search for lower electronic states (96 atoms): 969 s on 16 vCPUs (AMD EPYC).", "r²SCAN+rVV10 force constants by finite differences in the DFT code, 10 runs (32 to 96 atoms): 1,031 to 11,787 s each on 16 vCPUs (AMD EPYC, Intel Xeon)."]}